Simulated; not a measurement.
{"material": "amorphous C₇₅B₂₀Si₅ at 2.945 g/cm³", "nominal_atomic_percent": {"B": 20.0, "C": 75.0, "Si": 5.0}, "how_its_cells_were_made": "Learned potentials (NEPs) cooled 6 melts of about 100 atoms (starting temperature 4700 to 5000 K) at 11 to 170 K/ps, at the stated density. Of several coolings of each, the amorphous one of lowest energy was annealed by the learned potential PET-MAD. The amorphous ones were 4 from NEP89. VASP, in r²SCAN+rVV10 without spin, then relaxed each glass's atoms at 0 K. Springs hindered gas molecules from forming while it was hot. The density is an input. So fast a quench leaves far more dangling bonds than a real film has, and the composition may really crystallise or unmix.", "cell": "Number 4 of 4. One cell's values scatter about the glass's.", "atoms_in_the_cell": {"B": 20, "C": 75, "Si": 5}, "structure": {"method": "A learned potential's quench, last relaxed in r²SCAN+rVV10 by our DFT code.", "cubic_cell_side_angstrom": 8.917, "positions_angstrom": {"B": [[5.91, 5.36, 6.97], [4.46, 2.17, 1.2], [4.15, 5.79, 5.03], [4.02, 8.09, 1.46], [1.11, 1.62, 7.69], [6.09, 4.49, 4.75], [8.7, 0.45, 8.3], [1.55, 4.96, 5.35], [2.8, 7.44, 3.73], [2.08, 2.37, 1.73], [7.36, 2.55, 1.62], [5.67, 8.77, 1.55], [1.42, 7.59, 2.49], [6.87, 5.56, 2.24], [3.95, 0.82, 3.13], [1.42, 8.88, 7.24], [2.65, 0.39, 0.01], [4.84, 7.68, 7.43], [0.31, 4.17, 0.82], [3.14, 6.98, 7.42]], "C": [[4.61, 6.53, 8.51], [7.1, 7.43, 4.13], [1.53, 4.68, 7.59], [6.16, 1.27, 7.17], [1.68, 1.03, 1.03], [8.7, 6.7, 8.16], [8.22, 0.6, 3.04], [7.36, 0.46, 5.41], [2.93, 5.72, 1.37], [3.29, 3.27, 1.59], [3.88, 1.37, 8.8], [5.84, 3.09, 1.23], [3.72, 4.46, 8.18], [1.01, 7.18, 0.11], [1.11, 0.79, 4.64], [7.7, 2.63, 8.26], [6.09, 7.12, 5.11], [3.95, 1.71, 4.36], [3.02, 5.04, 5.73], [5.04, 5.12, 8.26], [7.43, 3.62, 5.2], [1.45, 6.43, 1.42], [7.33, 6.86, 2.85], [2.85, 5.29, 7.21], [8.2, 4.55, 6.17], [2.64, 2.57, 6.29], [6.26, 4.53, 3.22], [1.09, 2.48, 2.86], [1.12, 2.63, 6.47], [3.88, 6.32, 3.63], [0.5, 4.9, 3.26], [6.03, 1.95, 3.34], [7.93, 8.64, 4.31], [0.3, 1.88, 5.39], [8.13, 1.26, 6.1], [4.02, 6.7, 0.88], [5.37, 8.13, 5.86], [6.66, 3.54, 7.94], [8.5, 2.7, 0.52], [5.21, 1.07, 2.4], [5.61, 5.78, 5.52], [3.48, 3.92, 2.89], [8.66, 5.9, 5.64], [1.25, 7.24, 4.07], [3.5, 3.14, 4.13], [7.66, 1.4, 7.49], [0.5, 8.35, 4.82], [0.59, 8.04, 6.26], [6.07, 4.23, 0.24], [7.52, 1.92, 3.15], [0.75, 4.12, 6.45], [1.54, 4.25, 8.85], [7.09, 5.22, 0.72], [6.01, 3.05, 5.53], [5.93, 3.33, 2.66], [1.52, 0.18, 2.23], [7.33, 4.8, 7.35], [3.09, 3.61, 5.33], [2.16, 7.9, 8.29], [0.4, 3.46, 3.5], [7.85, 5.56, 8.53], [8.9, 6.86, 6.66], [5.98, 0.59, 5.78], [3.0, 8.58, 2.61], [0.67, 5.88, 4.42], [5.71, 2.75, 7.0], [3.34, 5.29, 2.76], [3.85, 8.04, 6.22], [8.62, 7.97, 0.1], [0.66, 5.22, 1.94], [0.81, 1.05, 3.19], [5.49, 1.83, 4.76], [8.33, 2.8, 4.33], [0.58, 1.6, 0.21], [2.91, 4.42, 0.56]], "Si": [[5.3, 6.82, 2.4], [7.63, 8.29, 1.67], [5.29, 0.32, 8.54], [3.9, 2.72, 7.6], [2.82, 0.82, 5.58]]}}, "density": {"method": "It's an input.", "g_per_cm3": 2.94}, "pressure": {"method": "The static pressure at that density, in r²SCAN+rVV10 by our DFT code.", "known_error": "It was within 1.5 GPa of VASP's in 19 films. It depends on the quench, and isn't a prediction of a deposited film's stress.", "caution": "Some of these results are doubtful; see the notes after them.", "gpa": 11.9, "notes_on_the_results": {"caution": ["At this density the quenched network is strongly compressed, so the values below aren't those of a film that is free of stress."]}}, "thermal_conductivity": {"method": "Calculated by the harmonic theory of Allen and Feldman, in r²SCAN+rVV10 without spin, by our plane-wave PAW DFT code. That relaxed the cell's atoms again at its volume, to 0.003 eV/Å, and found its force constants by perturbation theory, at 500 eV and the k-point (¼, ¼, ¼). They were interpolated to 4×4×4 wavevectors. The long-ranged forces of the Born charges are left out in this cell, where the filled and empty levels at that k-point, which may be a defect's, lie within 0.5 eV, and the levels there are smeared by 0.05 eV. A mode's diffusivity sums its couplings to the others by the heat flux, and we gave that sum's delta function a Gaussian's standard deviation of 2.6 meV, which is four spacings of the lower half of the modes. The modes have Bose–Einstein statistics, and the structure is frozen at every temperature. Anharmonicity, the long free paths of sound waves, any electrons' heat and a film's interfaces are left out.", "known_error": "It failed its check, and can read far too low. For 17 films of silicon nitride, silicon and carbon at room temperature, it gave a median 0.7 of the measured value, and 0.4 to 1.0 for eight in ten. It told them apart no better than one constant does. Hydrogenated silicon came out at a third of the measured value, and a bulk diamond-like carbon at under a tenth. Three carbon films read 0.8 to 1.5 at room temperature, and 0.4 to 0.9 at 100 K.", "cautions": ["Some of these results are doubtful; see the notes after them."], "at_300_k_w_per_m_k": 1.85, "along_x_y_and_z_at_300_k_w_per_m_k": [1.48, 1.98, 2.09], "by_temperature_w_per_m_k": {"100 K": 0.448, "150 K": 0.841, "200 K": 1.23, "250 K": 1.57, "300 K": 1.85, "400 K": 2.26, "500 K": 2.53, "600 K": 2.71}, "notes_on_the_results": {"cautions": ["In this cell, halving or doubling the Gaussian changes the value at 300 K by 10%.", "In this cell, halving or doubling the Gaussian changes the value at 100 K by 34%."]}}, "notes_on_the_results": {"remarks": ["2 of the 6 melts ended with crystallites or stacked layers, and are left out."]}, "run_times": ["r²SCAN+rVV10 relaxation, perturbation theory and Allen–Feldman sums in our DFT code (100 atoms): 305 s on 16 vCPUs (AMD EPYC)."]}